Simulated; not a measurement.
{"formula": "Nd2CuO4", "space_group": "I4/mmm", "property": "relaxed structure and ground state", "method": {"name": "r²SCANh", "program": "our DFT code", "in_general": "The crystal is relaxed with density functional theory in our DFT code, a plane-wave PAW code, using r²SCANh, a hybrid of r²SCAN with a tenth of exact exchange, with spin. DFT starts from a learned potential's guess (PET-MAD or PET-OMat) where that lies near the starting structure, and from the starting structure too where the guess goes far. A few collinear magnetic orders are tried wherever a moment survives, and the relaxation keeps the starting symmetry unless such an order lowers it. All this is at 0 K, for perfectly ordered crystals, without zero-point energy, spin–orbit coupling, a Hubbard U or long-range dispersion forces. Here r²SCAN relaxes each crystal first and searches its magnetic orders. r²SCANh then relaxes it again on a coarser k-mesh, and its energy is corrected to the usual mesh by the change that r²SCAN shows between the two. That leaves an error of about 2 meV per atom in an insulator, and up to 20 in a metal. Where both functionals give a crystal no moments and a gap of over 0.15 eV, and r²SCAN shows that the coarser mesh displaces its structure, that is corrected in the same way.", "caveats": ["Holding 4f in the core can leave false steps in formation energy against La and Lu, which keep it in the valence. We haven't measured them in r²SCANh. A frozen 4f shell overstates the lanthanides' contraction. In our r²SCAN tests against measured cells, insulators' volumes were typically 2% too large with Pr or Nd and 1 to 2% too small with Dy to Tm, against 0.5% too large with Y, La or Lu.", "Our PAW files hold the 4f electrons of Nd in the core, as those of a trivalent ion, so its 4f moments and levels are left out unless a method treats that shell by name."]}, "notes": ["Nd is calculated as trivalent, with its 4f electrons held in the core, so their moment and levels are left out. Its PAW file is pslibrary's, regenerated by Quantum ESPRESSO 7.5's atomic code with an added f projector that was set by agreement with VASP.", "Holding 4f in the core can leave false steps in formation energy against La and Lu, which keep it in the valence. We haven't measured them in r²SCANh. A frozen 4f shell overstates the lanthanides' contraction. In our r²SCAN tests against measured cells, insulators' volumes were typically 2% too large with Pr or Nd and 1 to 2% too small with Dy to Tm, against 0.5% too large with Y, La or Lu."], "values": {"volume_Å3_per_atom": 13.6, "density_g_per_cm3": 7.26, "formation_energy_eV_per_atom": -2.862, "band_gap_eV": 1.66, "least_direct_gap_eV": 2.12, "magnetic_order_without_4f_moments": "antiferromagnetic", "net_spin_moment_without_4f_moments_μB_per_formula_unit": 0.0, "largest_atomic_spin_moment_without_4f_moments_μB": 0.61}, "structure": {"cell": {"a": 3.944, "c": 12.234}, "sites": [["Nd", "4e", 0, 0, 0.3512], ["Cu", "2a", 0, 0, 0], ["O", "4c", 0, 0.5, 0], ["O", "4d", 0, 0.5, 0.25]], "relaxed_in": "r²SCANh", "starting_structure": "a measured one from the Crystallography Open Database", "before_relaxation": {"space_group": "I4/mmm", "cell": {"a": 3.949, "c": 12.187}, "sites": [["Nd", "4e", 0, 0, 0.3511], ["Cu", "2a", 0, 0, 0], ["O", "4c", 0, 0.5, 0], ["O", "4d", 0, 0.5, 0.25]]}}, "measured": ["Measured at 293 K: a = 3.949 Å and c = 12.187 Å (Makarova et al., Acta Crystallographica B, 1996; COD 2101454). The relaxed volume is 0.1% larger. In the measured cell, the relaxed fractional coordinates put every atom within 0.01 Å of its measured place."], "notes_on_the_results": {"notes": ["Relaxed Nd₂CuO₄: space group I4/mmm, 7 atoms in the primitive cell, 13.60 Å³ per atom, 7.26 g/cm³", "Neighbours: Nd has 8 O (4 at 2.33 and 4 at 2.68 Å) [NdO₈ cube]. Cu has 4 O at 1.97 Å [CuO₄ square]. O1 has 2 Cu at 1.97 Å (180° apart) and 4 Nd at 2.68 Å. O2 has 4 Nd at 2.33 Å. The shortest Nd–Cu distance is 3.33 Å, Nd–Nd 3.64 Å and Cu–Cu 3.94 Å.", "Formation energy: −2.862 eV per atom, from double hcp Nd (space group P6_3/mmc), fcc Cu (space group Fm-3m) and O₂ molecules.", "Magnetism: antiferromagnetic, with no net moment. Spins are opposed in all of the Cu–Cu pairs at 3.94 Å and in none at 5.58 Å. The spins form alternating (110) layers, 2.8 Å apart. The pairs that O bridges at over 140° are Cu–O–Cu at 3.94 Å (180°), all opposed. The moments within atomic spheres, whose radii are about 0.4 of each atom's shortest bond and so grow with it, are Cu ±0.61 μB. Nd's 4f moment is left out, since its 4f electrons are held in the core. r²SCAN searched the magnetic orders from five collinear starts, and its best with opposed spins was then relaxed in r²SCANh, as were parallel spins. In r²SCANh it lies 207 meV per Cu below them. Only one of the two has a gap, so they may differ in the state of their orbitals and not just in the coupling of their spins. Their moments differ in size, with 0.34 μB on an atom of Cu for parallel spins and 0.61 for opposed, so they may differ in their spin state too. So that difference isn't given as the energy between orders. In r²SCAN itself, the best order with opposed spins lies 44 meV per Cu below parallel spins.", "r²SCAN had relaxed the crystal to 13.67 Å³ per atom.", "Band gap (r²SCANh): 1.66 eV, indirect. The least direct gap is 2.12 eV. That is in the zone of the magnetic cell, which is twice as large as the crystal's primitive cell and folds its bands. On this structure r²SCAN's gap is 0.27 eV, and its least direct gap is 0.81 eV."]}, "run_times": {"this_calculation": ["Our DFT code, r²SCAN single point, 11 runs: from 7 s (7 atoms, 288 k-points, light settings) to 50 s (14 atoms, 128 k-points, spin-polarised, light settings) on 4 vCPUs, summing to 4.2 min.", "Our DFT code, r²SCAN single point, 9 runs (14 atoms, spin-polarised): from 12 s to 2.1 min (both of those: 200 k-points) on 16 vCPUs, summing to 7.5 min.", "Our DFT code, r²SCAN relaxation, 4 runs (spin-polarised): from 78 s to 5.1 min (both of those: 7 atoms, 400 k-points, 7 steps) on 16 vCPUs (Intel Xeon), summing to 12 min.", "Our DFT code, r²SCAN relaxation, with its SCF unconverged (7 atoms, 400 k-points, spin-polarised): 66 s on 16 vCPUs (Intel Xeon).", "Our DFT code, r²SCANh single point, 7 runs: from 46 s (14 atoms, 36 k-points, spin-polarised) to 6.4 min (14 atoms, 64 k-points, spin-polarised) on 16 vCPUs, summing to 22 min.", "Our DFT code, PBEsol+U single point, 3 runs (14 atoms, 3×3×3 k-mesh, spin-polarised): 6 to 10 s each on 4 vCPUs (AMD EPYC), summing to 23 s.", "Our DFT code, PBEsol+U search for the lowest filling of the orbitals (14 atoms, 3×3×3 k-mesh, spin-polarised, light settings): 10 s on 4 vCPUs (AMD EPYC).", "Our DFT code, r²SCANh single point, with its SCF unconverged, 2 runs (14 atoms, 64 k-points, spin-polarised): 68 s to 1.9 min each on 16 vCPUs (AMD EPYC).", "Our DFT code, r²SCANh relaxation, 2 runs (14 atoms, 64 k-points, spin-polarised): 14 min (5 steps) and 15 min (6 steps) on 16 vCPUs (Intel Xeon).", "Our DFT code, r²SCAN single point with band energies, 3 runs (14 atoms, 200 k-points, spin-polarised): from 28 s (bands at 128 k-points) to 29 s (bands at 51 k-points) on 16 vCPUs (Intel Xeon), summing to 86 s.", "Our DFT code, r²SCANh single point with band energies (14 atoms, 36 k-points, bands at 7 k-points, spin-polarised): 4.7 min on 16 vCPUs (Intel Xeon).", "Together these used 22 vCPU-hours."]}}